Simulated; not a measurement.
{"material": "amorphous SiO₂/largely crystalline HfO₂ with an oxide layer of 50% Ge and 50% Mo", "family": "dipole layers between amorphous silica and largely crystalline hafnia", "design": {"dopant": "Mo", "codopant": "Ge", "share": 50}, "added_cations_1e14_per_cm2": {"Ge": 3.63, "Mo": 3.63}, "method": "Learned potentials made this structure. NEP89 quenched the two films, and PET-MAD relaxed them, and then, with every mass set to 25 u, melted the middle of the stack at 5000 K, held it at 3200 K for 4.5 ps, cooled it to 1400 K in 9 ps and then to 100 K, and relaxed it. r²SCAN at 500 eV (PAW, Γ point, dipole correction) then relaxed it for up to 12 steps, towards 0.12 eV/Å. Atoms tagged 0 stayed where the potentials put them, and those tagged 2 moved as one body. The undoped stacks' and crystalline oxides' values were calculated beforehand in the DFT code, with the same PAW files. A threshold shift is the vacuum step of a blank, which is the same stack with a layer of HfO₂, less this stack's.", "check_against_measurements": "This method missed its check: for six elements, differences between mean shifts were 0.32 V off, where 0.25 was allowed and predicting no change gives 0.44. That supports a large change's direction, and not its size. The other quantities are unchecked. No measured shift was compared for Ge. No measured shift was compared for Mo.", "limits": "There is no silicon channel, gate metal or fixed charge, and the layer was put at the interface by hand. The potentials have no explicit long-range electrostatics. PET-MAD's energies favour large dipoles more than r²SCAN's do, so it probably exaggerates differences between layers. The slab's free faces can set its gap. The melt's height is fixed by an assumed volume for each oxide, which the added thickness mostly repeats.", "note": "This is one small glass. Its step scatters from glass to glass by 0.6 to 1.2 V, depending on the layer, so only the mean of many is a prediction. A state's shares are as the DFT code divides it among the atoms, and another division would give other shares.", "zero_of_the_shifts": "The blank only adds HfO₂ to HfO₂, which should shift nothing, yet its vacuum step lies 0.26 ± 0.05 V from that of the stack with no layer, for an unknown cause. So the zero of these shifts is unsure by about that much, and those from the blank were mostly more negative than the measured ones.", "threshold_shift_of_all_cells_V": {"mean": -0.362, "standard_error": 0.067, "cells": 127, "mean_from_the_stack_with_no_layer": -0.097}, "r2SCAN": {"vacuum_step_hafnia_less_silica_eV": -0.55, "slab_gap_eV": 2.266, "highest_filled_state_shares": {"Si": 0.0, "O": 0.95, "Hf": 0.03, "Mo": 0.01, "Ge": 0.01}, "lowest_empty_state_shares": {"Si": 0.01, "O": 0.38, "Hf": 0.02, "Mo": 0.59, "Ge": 0.0}, "threshold_shift_V": -0.959, "largest_force_left_eV_per_angstrom": 0.117, "dopants": {"Ge": {"effective_coordination_number": 3.95, "oxygen_bond_angstrom": 1.743, "share_of_its_oxygens_on_Si": 0.67, "share_of_its_oxygens_on_Hf": 0.13}, "Mo": {"effective_coordination_number": 3.91, "oxygen_bond_angstrom": 1.776, "share_of_its_oxygens_on_Si": 0.12, "share_of_its_oxygens_on_Hf": 0.44}}, "Si_O_Si_bridges": 42, "oxygens_on_one_Si": 12, "O_O_bonds": 0}, "structure_from_the_learned_potentials": {"cell_angstrom": [10.5, 10.5, 30.0], "elements": "Si O O O O O O Si O Si O O Si O Si Si O O O O O O O Si O Si Si Si O Si O O Si O Si O O O Si Si O O O O O O Si Si O O O O O O Si Si O O O O O Si Si O O O O Si O Si O Si O Hf Hf O Hf Hf Hf O O Hf Hf O O Hf Hf O Hf O O O O O O O Hf O Hf Hf O O O Hf O O O O O O Hf O O Hf O O O Hf O O O Hf O O O Hf O Hf O O O O O O O Hf Hf O Hf Hf O O O O O O O Mo O O O O O O Ge O Mo Mo Mo O O O O O Ge O O O Ge Ge O O", "tags": "0001010101010001011001101010100111000001011010011110001100101100101111101222212122212212112121222111122122112211111112222221122111212121122121111111111111111111111111111111", "positions_angstrom": [[4.192, 7.309, 6.245], [10.113, 2.678, 6.921], [5.676, 0.878, 5.123], [4.045, 5.114, 12.155], [7.445, 2.252, 6.628], [10.388, 7.269, 10.775], [2.158, 2.069, 6.399], [5.547, 8.878, 13.402], [2.629, 6.923, 6.017], [1.355, 2.636, 13.762], [1.363, 6.406, 8.345], [2.585, 2.558, 10.786], [7.486, 5.762, 8.579], [6.693, 7.176, 8.466], [5.198, 10.013, 5.942], [8.179, 0.38, 9.776], [8.448, 8.192, 6.378], [7.769, 5.055, 9.986], [6.73, 4.931, 12.431], [10.499, 6.681, 5.978], [5.989, 3.708, 5.255], [10.488, 2.501, 10.548], [9.449, 8.672, 12.8], [3.377, 1.341, 7.195], [0.061, 6.533, 18.329], [1.363, 6.176, 6.718], [0.122, 1.093, 11.349], [5.959, 2.256, 6.005], [5.787, 10.28, 12.62], [1.162, 3.162, 7.081], [6.44, 9.789, 6.963], [8.311, 3.839, 14.21], [1.301, 3.358, 10.187], [9.234, 0.306, 11.033], [8.837, 1.728, 7.225], [5.156, 6.067, 5.885], [8.263, 9.516, 8.781], [6.666, 4.734, 7.625], [5.213, 7.354, 9.083], [9.616, 4.838, 14.243], [4.788, 8.552, 5.339], [4.08, 0.362, 10.84], [5.463, 5.992, 10.359], [4.737, 2.256, 7.105], [6.705, 0.734, 10.395], [1.644, 3.34, 8.636], [6.424, 5.077, 6.031], [5.47, 0.886, 11.466], [5.185, 3.71, 14.177], [2.832, 3.055, 13.275], [0.435, 3.946, 14.025], [8.926, 6.031, 7.896], [8.643, 1.626, 8.833], [3.774, 10.405, 6.611], [4.283, 3.616, 12.78], [6.971, 5.802, 11.166], [4.245, 7.67, 7.842], [7.83, 5.786, 5.53], [4.704, 8.148, 10.342], [1.404, 4.589, 6.394], [9.578, 5.994, 13.079], [9.366, 7.241, 12.04], [8.938, 6.659, 6.385], [8.978, 0.225, 6.613], [0.527, 1.543, 12.869], [2.813, 1.052, 8.692], [7.813, 7.144, 11.48], [2.745, 1.006, 10.28], [1.386, 0.239, 10.756], [4.225, 6.711, 11.466], [2.689, 6.951, 10.942], [8.029, 9.513, 7.171], [5.938, 7.132, 19.22], [9.534, 1.485, 24.451], [4.286, 9.318, 23.35], [0.788, 7.879, 24.874], [6.035, 1.483, 24.451], [0.872, 3.186, 19.513], [9.534, 6.734, 24.45], [4.294, 9.619, 21.216], [2.536, 8.202, 23.057], [7.784, 9.321, 23.353], [2.536, 6.731, 24.447], [3.637, 3.088, 16.858], [0.782, 5.438, 24.816], [0.785, 4.068, 23.348], [9.545, 5.54, 20.748], [7.78, 5.441, 24.823], [2.515, 0.437, 20.718], [0.881, 9.548, 21.224], [7.786, 2.633, 24.877], [0.607, 1.485, 20.543], [6.036, 2.954, 23.061], [2.596, 9.599, 19.29], [7.787, 7.882, 24.877], [4.285, 7.879, 24.876], [7.784, 4.071, 23.351], [2.57, 1.82, 18.931], [7.61, 8.333, 19.106], [6.09, 0.519, 20.667], [7.701, 9.595, 21.22], [2.536, 2.951, 23.056], [4.283, 2.63, 24.875], [4.306, 8.306, 19.598], [7.78, 0.192, 24.825], [9.523, 0.232, 22.866], [8.205, 2.005, 17.419], [8.103, 7.202, 17.484], [0.788, 2.63, 24.875], [2.531, 0.227, 22.865], [2.574, 5.771, 20.777], [8.034, 6.825, 20.509], [4.318, 6.869, 21.114], [4.266, 3.12, 19.605], [1.63, 1.918, 15.193], [2.681, 7.094, 19.236], [0.045, 0.63, 17.256], [0.786, 9.318, 23.349], [9.534, 8.206, 23.062], [6.031, 0.231, 22.865], [0.782, 0.189, 24.818], [4.285, 4.069, 23.348], [2.532, 5.477, 22.864], [5.899, 1.943, 19.152], [9.472, 5.548, 15.733], [6.036, 6.731, 24.45], [6.029, 5.48, 22.864], [6.077, 5.779, 20.742], [0.826, 4.293, 21.242], [0.694, 6.795, 20.86], [4.286, 0.188, 24.821], [2.962, 0.294, 16.719], [6.036, 8.204, 23.062], [4.203, 1.626, 20.965], [9.523, 5.481, 22.864], [7.545, 3.227, 19.108], [9.493, 0.131, 20.79], [9.535, 2.955, 23.062], [2.536, 1.482, 24.448], [0.982, 8.268, 19.413], [4.285, 5.437, 24.82], [9.569, 9.106, 19.464], [4.264, 4.334, 21.258], [9.539, 4.01, 19.364], [1.057, 4.82, 10.754], [5.831, 4.421, 19.309], [4.444, 8.476, 17.384], [8.905, 0.566, 16.73], [0.994, 8.674, 17.324], [4.946, 7.523, 12.714], [8.723, 0.243, 14.857], [6.72, 5.89, 15.237], [8.088, 9.768, 17.529], [0.919, 3.169, 17.43], [6.696, 4.544, 14.134], [1.45, 6.516, 15.774], [4.404, 9.813, 16.273], [2.26, 2.109, 16.925], [0.202, 7.249, 16.64], [5.775, 0.279, 16.434], [5.15, 2.429, 11.952], [4.392, 9.193, 14.537], [2.564, 4.337, 19.348], [8.076, 1.49, 20.31], [8.624, 9.073, 14.289], [5.993, 9.647, 19.255], [7.536, 4.347, 17.448], [6.955, 8.566, 14.16], [1.264, 6.418, 10.114], [7.852, 5.758, 16.595], [9.569, 8.215, 15.454], [7.714, 4.328, 21.15]]}, "structure_after_r2SCAN": {"cell_angstrom": [10.5, 10.5, 30.0], "elements": "Si O O O O O O Si O Si O O Si O Si Si O O O O O O O Si O Si Si Si O Si O O Si O Si O O O Si Si O O O O O O Si Si O O O O O O Si Si O O O O O Si Si O O O O Si O Si O Si O Hf Hf O Hf Hf Hf O O Hf Hf O O Hf Hf O Hf O O O O O O O Hf O Hf Hf O O O Hf O O O O O O Hf O O Hf O O O Hf O O O Hf O O O Hf O Hf O O O O O O O Hf Hf O Hf Hf O O O O O O O Mo O O O O O O Ge O Mo Mo Mo O O O O O Ge O O O Ge Ge O O", "tags": "0001010101010001011001101010100111000001011010011110001100101100101111101222212122212212112121222111122122112211111112222221122111212121122121111111111111111111111111111111", "positions_angstrom": [[4.192, 7.309, 6.245], [10.113, 2.678, 6.921], [5.676, 0.878, 5.123], [4.0, 4.965, 12.083], [7.445, 2.252, 6.628], [10.349, 7.157, 10.789], [2.158, 2.069, 6.399], [5.534, 8.697, 13.429], [2.629, 6.923, 6.017], [1.328, 2.48, 13.823], [1.363, 6.406, 8.345], [2.648, 2.513, 10.771], [7.486, 5.762, 8.579], [6.693, 7.176, 8.466], [5.198, 10.013, 5.942], [8.209, 0.362, 9.788], [8.448, 8.192, 6.378], [7.748, 5.021, 9.973], [6.666, 4.848, 12.422], [10.499, 6.681, 5.978], [5.989, 3.708, 5.255], [10.557, 2.418, 10.588], [9.457, 8.519, 12.849], [3.377, 1.341, 7.195], [0.016, 6.228, 18.304], [1.363, 6.176, 6.718], [0.175, 0.996, 11.368], [5.959, 2.256, 6.005], [5.735, 10.108, 12.645], [1.162, 3.162, 7.081], [6.44, 9.789, 6.963], [8.235, 3.685, 14.15], [1.342, 3.299, 10.198], [9.298, 0.223, 11.001], [8.837, 1.728, 7.225], [5.156, 6.067, 5.885], [8.263, 9.516, 8.781], [6.666, 4.734, 7.625], [5.213, 7.354, 9.083], [9.551, 4.666, 14.235], [4.788, 8.552, 5.339], [4.14, 0.285, 10.777], [5.438, 5.942, 10.33], [4.737, 2.256, 7.105], [6.763, 0.676, 10.48], [1.644, 3.34, 8.636], [6.424, 5.077, 6.031], [5.489, 0.761, 11.514], [5.101, 3.635, 14.175], [2.774, 2.932, 13.277], [0.367, 3.764, 14.051], [8.926, 6.031, 7.896], [8.643, 1.626, 8.833], [3.774, 10.405, 6.611], [4.223, 3.492, 12.777], [6.932, 5.725, 11.166], [4.245, 7.67, 7.842], [7.83, 5.786, 5.53], [4.677, 8.102, 10.351], [1.404, 4.589, 6.394], [9.536, 5.835, 13.078], [9.338, 7.106, 12.064], [8.938, 6.659, 6.385], [8.978, 0.225, 6.613], [0.528, 1.377, 12.911], [2.813, 1.052, 8.692], [7.784, 7.056, 11.505], [2.797, 0.955, 10.277], [1.457, 0.176, 10.771], [4.196, 6.58, 11.456], [2.669, 6.874, 10.95], [8.029, 9.513, 7.171], [5.928, 6.8, 19.324], [9.516, 1.138, 24.551], [4.268, 8.972, 23.45], [0.77, 7.533, 24.974], [6.017, 1.137, 24.551], [0.856, 2.835, 19.611], [9.516, 6.388, 24.55], [4.277, 9.267, 21.313], [2.518, 7.855, 23.157], [7.766, 8.975, 23.453], [2.518, 6.385, 24.547], [3.631, 2.761, 16.996], [0.764, 5.092, 24.916], [0.767, 3.721, 23.448], [9.516, 5.179, 20.867], [7.762, 5.094, 24.923], [2.498, 0.081, 20.814], [0.867, 9.187, 21.311], [7.768, 2.287, 24.977], [0.586, 1.128, 20.632], [6.018, 2.607, 23.162], [2.586, 9.259, 19.379], [7.769, 7.536, 24.977], [4.267, 7.533, 24.976], [7.766, 3.724, 23.451], [2.538, 1.463, 19.007], [7.59, 8.012, 19.197], [6.081, 0.176, 20.762], [7.684, 9.254, 21.313], [2.518, 2.605, 23.156], [4.265, 2.284, 24.975], [4.286, 7.956, 19.692], [7.762, -0.155, 24.926], [9.505, -0.114, 22.966], [8.244, 1.732, 17.503], [8.031, 6.948, 17.529], [0.77, 2.283, 24.975], [2.513, -0.119, 22.965], [2.551, 5.418, 20.874], [8.027, 6.47, 20.572], [4.298, 6.518, 21.201], [4.254, 2.768, 19.688], [1.64, 1.76, 15.242], [2.656, 6.745, 19.338], [0.064, 0.323, 17.244], [0.768, 8.971, 23.449], [9.516, 7.859, 23.162], [6.013, -0.116, 22.965], [0.764, -0.158, 24.918], [4.267, 3.722, 23.448], [2.514, 5.13, 22.964], [5.904, 1.609, 19.259], [9.409, 5.346, 15.734], [6.018, 6.385, 24.55], [6.011, 5.134, 22.964], [6.056, 5.429, 20.832], [0.81, 3.939, 21.343], [0.649, 6.429, 20.896], [4.268, -0.158, 24.921], [2.917, -0.012, 16.723], [6.018, 7.858, 23.162], [4.181, 1.273, 21.044], [9.505, 5.134, 22.964], [7.536, 2.908, 19.188], [9.476, -0.218, 20.89], [9.517, 2.609, 23.162], [2.518, 1.136, 24.548], [0.963, 7.927, 19.479], [4.267, 5.091, 24.92], [9.558, 8.76, 19.554], [4.258, 3.982, 21.345], [9.528, 3.666, 19.476], [1.068, 4.758, 10.756], [5.811, 4.086, 19.383], [4.399, 8.146, 17.459], [8.899, 0.279, 16.801], [1.036, 8.378, 17.398], [4.949, 7.354, 12.699], [8.649, 0.025, 14.924], [6.662, 5.674, 15.325], [8.104, 9.5, 17.649], [0.894, 2.848, 17.539], [6.632, 4.421, 14.122], [1.422, 6.245, 15.763], [4.366, 9.484, 16.349], [2.236, 1.799, 17.006], [0.21, 6.997, 16.666], [5.734, -0.057, 16.553], [5.134, 2.284, 12.025], [4.381, 8.95, 14.577], [2.543, 3.982, 19.454], [8.078, 1.147, 20.392], [8.612, 8.858, 14.343], [5.97, 9.316, 19.344], [7.569, 4.087, 17.545], [6.949, 8.35, 14.15], [1.244, 6.356, 10.116], [7.817, 5.491, 16.658], [9.56, 8.027, 15.521], [7.686, 3.981, 21.248]]}, "run_times": ["melt and quench of 2 cells with the learned potential PET-MAD, 64 runs (172 atoms): 2,213 to 8,244 s each on 4 vCPUs (AMD EPYC, Intel Xeon).", "r²SCAN relaxation, 128 runs (172 atoms): 115 to 1,035 s each on 16 vCPUs (AMD EPYC, Intel Xeon).", "HSE06 single point, 4 runs (172 atoms): 483 to 725 s each on 16 vCPUs (AMD EPYC, Intel Xeon)."]}